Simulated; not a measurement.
{"formula": "Ca2CoRh2Ir2B4", "space_group": "Fmmm", "property": "Mössbauer parameters", "of": {"nucleus": "193Ir"}, "method": {"name": "r²SCAN", "program": "dft", "known_error": "These runs use's own PAW data, which differ from the ground state's."}, "notes": ["Spin–orbit coupling is left out, which can move the gradients at and beside Ir. In our tests it moved some heavy elements' by next to nothing, and Bi's in Bi₂Se₃ by over half.", "The remaining notes are on the crystal's structure and ground state.", "r²SCAN puts the magnetic metals Cr, Fe and Co too low in energy beside many of their compounds, so one that has been made can seem unstable, most of all where that element is among its competing phases."], "values": {"sites": {"Ir": {"isomer_shift_mm_per_s": 0.03, "quadrupole_splitting_mm_per_s": 2.67, "Vzz_1e21_V_per_m2": 17.2, "asymmetry": 0.23, "Vzz_axis": "at 86° to its shortest bond (to B)"}}}, "structure": {"cell": {"a": 5.494, "b": 9.342, "c": 11.193}, "sites": [["Ca", "8i", 0, 0, 0.3605], ["Co", "4a", 0, 0, 0], ["Rh", "8f", 0.25, 0.25, 0.25], ["Ir", "8e", 0.25, 0.25, 0], ["B", "16m", 0, 0.1528, 0.1281]], "relaxed_in": "r²SCAN", "starting_structure": "a calculated one from the Open Quantum Materials Database"}, "ground_state": {"method": "r²SCAN", "program": "dft", "energy_above_hull_meV_per_atom": 79, "magnetic_order": "none"}, "notes_on_the_results": {"notes": ["The parameters are for atoms at rest. Velocities are for the γ ray of 73 keV. The splitting has the sign of eQVzz, for the ground level's tabulated quadrupole moment Q of +751 mb (Stone, IAEA, INDC(NDS)-0833, 2021).", "By Löwdin's projections in the DFT code, Ir's d orbitals hold 7.90 electrons, and dxy + dx²−y² − (dxz + dyz)/2 − dz² is −0.39, with z along the axis of Vzz. These counts move charge from anions to cations, so they compare only between sites with like neighbours, and to about 0.03 electron. A positive imbalance makes Vzz more positive, but uneven p orbitals, which aren't counted, often outweigh it.", "The isomer shift is against Ir metal, from the density at the nucleus by a straight line that is fitted to the measured shifts of 7 sites. So few sites make the known error itself unsure, and five of them are complex ions, which we calculated in salts of our own choice."]}, "run_times": {"this_property": ["r²SCAN single point with electric field gradients (11 atoms, 1,372 k-points): 49 s on 4 vCPUs (Intel Xeon).", "r²SCAN single point with electric field gradients on a coarser k-mesh as a check (11 atoms, 9×9×9 k-mesh): 31 s on 4 vCPUs (Intel Xeon).", "r²SCAN single point (11 atoms, 9×9×9 k-mesh): 12 s on 16 vCPUs (AMD EPYC).", "Together these used 8.5 vCPU-minutes."]}}